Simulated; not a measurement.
{"formula": "TmAgSe2", "space_group": "P2_12_12_1", "property": "point defect", "of": {"defect": "interstitial Tm"}, "method": {"name": "HSE06 supercell at one k-point, with the atoms held where r²SCAN left them after a search in PBEsol, and corrected for its size, with the 4f electrons of Tm held in the core, as many as Tm³⁺ has", "program": "VASP 6.6.1, with our DFT code for the band gap and the permittivities, and pydefect 0.10.1 for the correction", "known_error": "This sort of defect wasn't checked systematically, but donors' levels deeper than 0.1 eV were 0.3 eV from measured ones on average, and anion vacancies' 0.5 eV; any level at which the 4f shell of Tm gains or loses an electron is missing, and so is any charge that needs one."}, "notes": ["Charges from +3 to −3 were calculated, in a supercell of 64 atoms whose images lie 10.8 Å apart. There, at one mean-value k-point, away from Γ, VASP relaxed 18 defect structures with PBEsol, and then, with r²SCAN, the best at each charge that the defect held. A relaxation stops, often at its first step in the second functional, once it is predicted to gain under 4 meV more in the first or 8 meV in the second, and that gain is counted. One that runs out of steps may have up to 50 meV left. The size correction (after Kumagai and Oba) uses a static permittivity of 14.7 to 17.6 by axis.", "The remaining notes are on the crystal's structure and ground state.", "Tm is calculated as trivalent, with its 4f electrons held in the core, so their moment and levels are left out. Its PAW file is pslibrary's, regenerated with an added f projector that was set by agreement with VASP.", "Tm's empty 4f level may really lie below the conduction band, and narrow the gap.", "r²SCAN puts Cu's and Ag's filled d levels too high, so such a compound's gap is typically 0.6 to 1.1 eV too narrow, and can close."], "caution": "Some of these results are doubtful; see the notes after them.", "structure": {"cell": {"a": 4.169, "b": 6.803, "c": 13.614}, "sites": [["Ag", "4a", 0.0122, 0.208, 0.3761], ["Tm", "4a", 0.2275, 0.7098, 0.3715], ["Se", "4a", 0.2271, 0.585, 0.7258], ["Se", "4a", 0.2324, 0.9846, 0.5276]], "relaxed_in": "r²SCAN", "starting_structure": "a calculated one from the Materials Project"}, "values": {"host_band_gap_eV": 2.05, "stable_charges": [3, 2, 1, 0], "transition_levels": [{"charges": "+3/+2", "above_valence_band_eV": 1.53, "below_conduction_band_eV": 0.52}, {"charges": "+2/+1", "above_valence_band_eV": 1.75, "below_conduction_band_eV": 0.3}, {"charges": "+1/0", "above_valence_band_eV": 1.96, "below_conduction_band_eV": 0.09}]}, "ground_state": {"method": "r²SCAN", "program": "our DFT code", "energy_above_hull_meV_per_atom": 5, "magnetic_order_without_4f_moments": "none"}, "notes_on_the_results": {"notes": ["From another starting structure this defect rearranged the whole cell, so a lower form exists, its energies are upper limits, and its levels may be wrong.", "VASP then ran HSE06 on six of the defect's structures and on the perfect cell, with the atoms held. Those are the states that were stable in r²SCAN or might become so, and the hybrid hasn't tested any other charge. The valence-band top is the perfect cell's highest level, moved by r²SCAN's step from its k-point to the true top, and the gap of 2.1 eV is HSE06's by our DFT code. The 4f electrons of Tm are held in the core, so any band edge, level or trapping that they would bring is left out.", "As the Fermi level rises through the gap, the defect's charge goes from +3 to +2, then +1, then 0. (+3/+2) lies 1.53 eV above the valence-band top and 0.52 eV below the conduction-band bottom. (+2/+1) lies 1.75 eV above the valence-band top and 0.30 eV below the conduction-band bottom. (+1/0) lies 1.96 eV above the valence-band top and 0.09 eV below the conduction-band bottom. No negative state was found to be stable in the gap (though the crossing (0/−1) lies only 0.11 eV inside the conduction band).", "Counting from the valence-band top, the study from r²SCAN's energies, in the same gap, has (+3/+2) at 1.51 eV; (+2/+1) at 1.65 eV; (+1/0) at 1.89 eV.", "At a charge of +3, it has 6 Se at 2.69 to 3.05 Å, and one Ag atom has moved 2.3 Å away from it. At a charge of +2, with one unpaired electron and 31% of the atoms' spin on one Tm, it has 6 Se at 2.66 to 3.11 Å, and one Ag atom has moved 2.3 Å away from it. At a charge of +1, it has 5 Se at 2.68 to 3.01 Å and 1 Ag at 2.82 Å, and one Ag atom has moved 1.5 Å away from it. At a charge of 0, with one unpaired electron and 46% of the atoms' spin on two Tm, it has 5 Se at 2.68 to 3.06 Å and 2 Ag at 2.84 to 3.24 Å, and one Ag atom has moved 1.5 Å away from it.", "At a charge of +3 at least one starting structure didn't settle, or rearranged the whole cell, and is left out.", "Each charge's spin was chosen at a k-point that splits degenerate levels, and in PBEsol unless another came close there, so a higher one may be the true one. Only its likeliest places were calculated, so a lower one may have been missed. At a charge of +3 and +2 it has pushed one Ag so far that it may have taken that atom's site, and left that atom as the interstitial. The two may then cost less apart. Only the nearest neighbours are listed, so longer bonds may be left out.", "The charges +2 and +1 are stable by 0.11 eV at most, which is within this method's error, so they may not all be stable.", "The remaining notes are on the crystal's structure and ground state.", "The crystal lies 5 meV per atom above another structure of this formula, one built by analogy with a form of TmAgTe₂, in space group P-42_1m."]}, "run_times": {"this_property": ["Our DFT code, r²SCAN single point (16 atoms, 24 k-points): 23 s on 4 vCPUs (AMD EPYC).", "Our DFT code, HSE06 single point with band energies (16 atoms, 24 k-points, bands at 2 k-points): 3.6 min on 16 vCPUs (AMD EPYC).", "Our DFT code, r²SCAN single point with band energies (16 atoms, 64 k-points, bands at 4 k-points): 29 s on 4 vCPUs (AMD EPYC).", "Our DFT code, r²SCAN DFPT Γ-point phonons, permittivity and Born charges with their ground state (16 atoms, 48 k-points, 960-point k-mesh for the field's response in a reduced basis): 4.7 min on one H100 GPU.", "pydefect, finite-size charge corrections, 30 runs: 1 to 3 s each on 4 vCPUs, summing to 64 s.", "Its runs, timed or not, include those on the perfect crystal, and the semilocal search for the defect's structures."]}}